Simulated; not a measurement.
{"formula": "Pb7Bi4Se13", "space_group": "C2/m", "property": "relaxed structure and ground state", "method": {"name": "PBE+D3", "program": "dft", "in_general": "The crystal is relaxed with density functional theory in a plane-wave PAW code, using PBE+D3, with spin. That is PBE, a GGA functional, with the D3(BJ) correction for dispersion forces. DFT starts from a learned potential's guess (PET-MAD or PET-OMat) where that lies near the starting structure, and from the starting structure too where the guess goes far. A few collinear magnetic orders are tried wherever a moment survives, and the relaxation keeps the starting symmetry unless such an order lowers it. All this is at 0 K, for perfectly ordered crystals, without zero-point energy, spin–orbit coupling or a Hubbard U.", "caveats": ["Spin–orbit coupling, which is left out, may narrow or close this gap. In our tests on 266 insulators with bismuth, pooled over methods from PBE and r²SCAN to hybrids and G₀W₀, it took 0.45 eV off the gap in the median, and up to 1.7.", "The real crystal has Pb and Bi partly mixed. This is an ordered model of it."]}, "structure": {"cell": {"a": 14.057, "b": 4.222, "c": 23.52, "beta": 96.72}, "sites": [["Pb", "2a", 0, 0, 0], ["Pb", "4i", 0.1478, 0, 0.5407], ["Pb", "4i", 0.2639, 0, 0.284], ["Pb", "4i", 0.4802, 0, 0.1639], ["Bi", "4i", 0.258, 0, 0.9142], ["Bi", "4i", 0.4411, 0, 0.6233], ["Se", "2d", 0, 0.5, 0.5], ["Se", "4i", 0.079, 0, 0.6529], ["Se", "4i", 0.1193, 0, 0.1184], ["Se", "4i", 0.1523, 0, 0.8059], ["Se", "4i", 0.2076, 0, 0.4095], ["Se", "4i", 0.3664, 0, 0.0398], ["Se", "4i", 0.3817, 0, 0.7321]], "relaxed_in": "PBE+D3", "starting_structure": "a calculated one from the Materials Project", "before_relaxation": {"space_group": "C2/m", "cell": {"a": 14.303, "b": 4.3, "c": 23.938, "beta": 97.31}, "sites": [["Pb", "2a", 0, 0, 0], ["Pb", "4i", 0.1465, 0, 0.542], ["Pb", "4i", 0.2673, 0, 0.2819], ["Pb", "4i", 0.4892, 0, 0.1632], ["Bi", "4i", 0.2515, 0, 0.9133], ["Bi", "4i", 0.4385, 0, 0.6227], ["Se", "2d", 0, 0.5, 0.5], ["Se", "4i", 0.0767, 0, 0.6525], ["Se", "4i", 0.1264, 0, 0.1182], ["Se", "4i", 0.1423, 0, 0.8068], ["Se", "4i", 0.2078, 0, 0.4104], ["Se", "4i", 0.3684, 0, 0.0399], ["Se", "4i", 0.3769, 0, 0.7303]]}}, "values": {"volume_Å3_per_atom": 28.88, "density_g_per_cm3": 7.94, "formation_energy_eV_per_atom": -0.483, "band_gap_eV": 0.49, "least_direct_gap_eV": 0.49, "magnetic_order": "none"}, "notes_on_the_results": {"notes": ["Relaxed Pb₇Bi₄Se₁₃: space group C2/m, 24 atoms in the primitive cell, 28.88 Å³ per atom, 7.94 g/cm³", "Neighbours: Pb1, Pb2 and Pb4 have 6 Se at 2.92 to 3.29 Å [PbSe₆ octahedron, uneven bonds, angles 84 to 100°]. Pb3 has 7 Se at 2.93 to 3.30 Å. Bi1 and Bi2 have 6 Se at 2.78 to 3.16 Å [BiSe₆ octahedron, uneven bonds, angles 84 to 94°]. Se1 has 4 Pb at 3.04 Å and 2 Bi at 3.11 Å. Se2 has 2 Bi at 2.90 Å and 3 Pb (1 at 2.92 and 2 at 3.28 Å). Se3 has 2 Bi at 2.89 Å and 3 Pb (1 at 3.08 and 2 at 3.15 Å). Se4 has 1 Bi at 2.79 Å and 4 Pb (2 at 2.96 and 2 at 3.30 Å). Se5 has 2 Bi at 3.01 Å and 4 Pb (2 at 3.07, 1 at 3.14 and 1 at 3.29 Å). Se6 has 3 Bi (2 at 3.02 and 1 at 3.16 Å) and 3 Pb (2 at 3.04 and 1 at 3.16 Å). Se7 has 1 Bi at 2.78 Å and 3 Pb (2 at 2.93 and 1 at 2.94 Å).", "DFT ends in this structure both from the starting structure and from a learned potential's guess.", "Formation energy: −0.483 eV per atom, from fcc Pb (space group Fm-3m), rhombohedral Bi (space group R-3m) and trigonal Se (space group P3_121).", "Magnetism: no moments survive from a start with parallel spins.", "Band gap (PBE+D3): 0.49 eV, direct, at the zone-boundary point k = (1, 0, −0.5). Spin–orbit coupling, which is left out, may narrow or close this gap. In our tests on 266 insulators with bismuth, pooled over methods from PBE and r²SCAN to hybrids and G₀W₀, it took 0.45 eV off the gap in the median, and up to 1.7. Here k is in the reciprocal axes of the conventional cell."]}, "run_times": {"this_calculation": ["The learned potential PET-MAD, first guess at the structure, which DFT may not use (24 atoms): 15 s on 4 vCPUs (AMD EPYC).", "PBE+D3 single point, 2 runs (24 atoms, 20 k-points, spin-polarised): 36 to 37 s each on 4 vCPUs (AMD EPYC).", "PBE+D3 single point (24 atoms, 80 k-points): 21 s on 16 vCPUs (Intel Xeon).", "PBE+D3 relaxation, 2 runs (24 atoms): 19 s (20 k-points, 6 steps) and 32 s (40 k-points, 7 steps) on 16 vCPUs.", "PBE+D3 single point with band energies, 3 runs (24 atoms, 40 k-points): from 11 s (bands at 11 k-points) to 45 s (bands at 98 k-points) on 16 vCPUs, summing to 70 s.", "s-dftd3, D3 dispersion energies at several volumes (24 atoms): 1 s on 4 vCPUs (AMD EPYC).", "Together these used 44 vCPU-minutes."]}}